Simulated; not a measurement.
{"formula": "PdRh3Te6", "space_group": "R3", "property": "Bader charges", "method": {"name": "r²SCAN, with Bader's analysis of the density", "program": "our DFT code", "known_error": "In our tests on over 100 crystals, our DFT code's and VASP's mean charges of an element differed by 0.01 e in the median, and by about 0.3 e at most, in perchlorates, where our DFT code's match a calculation with all the electrons."}, "notes": ["A Bader charge is not an oxidation state: in a salt it's usually smaller, and in an alloy it also counts how the atoms share the space.", "Our own script averages the atoms' charges, and gives any maximum of the density on a bond between two like atoms of a non-metal or metalloid to those atoms.", "Electrons between the atoms, as in an electride, count as an atom's unless the density has a maximum there.", "The values leave out spin–orbit coupling."], "structure": {"cell": {"a": 6.814, "c": 17.664}, "sites": [["Pd", "3a", 0, 0, 0], ["Rh", "3a", 0, 0, 0.2005], ["Rh", "3a", 0, 0, 0.5009], ["Rh", "3a", 0, 0, 0.7018], ["Te", "9b", 0.0002, 0.6946, 0.1022], ["Te", "9b", 0.0369, 0.3648, 0.2669]], "relaxed_in": "r²SCAN", "starting_structure": "a calculated one from the Alexandria database"}, "values": {"mean_charges_e": {"Pd": -0.13, "Rh": -0.16, "Te": 0.1}, "mean_basin_volumes_Å3": {"Pd": 18.5, "Rh": 18.2, "Te": 27.3}}, "ground_state": {"method": "r²SCAN", "program": "our DFT code", "energy_above_hull_meV_per_atom": 63, "magnetic_order": "none"}, "run_times": {"this_property": ["Our DFT code, r²SCAN single point with Bader charges (10 atoms, 432 k-points): 15 s on 16 vCPUs (AMD EPYC)."]}}